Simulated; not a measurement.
{"series": "Dopants on 6.25% of the As sites of AlAs (1.4×10²¹ cm⁻³)", "what_changes": "the dopant", "about": "These values are gathered from the members' own records, and the series may have further members that aren't given here. A pair of members is compared in the methods that have both. The methods disagree on it if two put it in opposite orders, each by more than any stated margin, and it's otherwise too close to tell if one is within that margin. Signs are counted likewise. A percentage is null where the mean size is within the margin. Agreement between methods doesn't show that they're right.", "quantities": [{"quantity": "free electrons for each dopant, with holes negative", "methods_and_checks": ["Plane-wave PAW calculations in VASP 6.6.1 (our patched build) of ordered supercells with the undoped lattice, on r²SCAN's structures (with rVV10 in a layered host), with no spin–orbit coupling. Our own script unfolds their bands onto the host's."], "members": [{"member": "C", "HSE06": -1.0, "r²SCAN": -1.0, "TASK": -1.0, "LAK": -1.0}, {"member": "O", "note": "It lowers its site's symmetry to the point group 3m. In HSE06, r²SCAN, TASK and LAK it has a moment. In TASK a band edge isn't well defined. In HSE06, r²SCAN and LAK other states lie between the host's edges, so the cell's own gap is narrower.", "HSE06": 0.0, "r²SCAN": 0.0, "TASK": 0.0, "LAK": 0.0}, {"member": "Si", "note": "In HSE06, r²SCAN, TASK and LAK it mixes so much with the band that its mass is rough.", "HSE06": -1.0, "r²SCAN": -1.0, "TASK": -1.0, "LAK": -1.0}, {"member": "S", "HSE06": 1.0, "r²SCAN": 1.0, "TASK": 1.0, "LAK": 1.0}, {"member": "Ge", "note": "In HSE06, r²SCAN, TASK and LAK it mixes so much with the band that its mass is rough.", "HSE06": -1.0, "r²SCAN": -1.0, "TASK": -1.0, "LAK": -1.0}, {"member": "Se", "HSE06": 1.0, "r²SCAN": 1.0, "TASK": 1.0, "LAK": 1.0}, {"member": "Te", "HSE06": 1.0, "r²SCAN": 1.0, "TASK": 1.0, "LAK": 1.0}], "agreement": {"margin": 0.15, "all methods": {"on_each_member's_sign": {"agree": 6, "disagree": 0, "too_close_to_tell": 1}, "on_each_pair's_order": {"agree": 15, "disagree": 0, "too_close_to_tell": 6}}, "r²SCAN against HSE06": {"on_each_member's_sign": {"agree": 6, "disagree": 0, "too_close_to_tell": 1}, "on_each_pair's_order": {"agree": 15, "disagree": 0, "too_close_to_tell": 6}, "mean_difference": 0.0, "mean_absolute_difference_as_percent_of_the_mean_size": 0.0, "mean_absolute_difference_in_changes_between_members_as_percent_of_their_mean_size": 0.0}, "TASK against HSE06": {"on_each_member's_sign": {"agree": 6, "disagree": 0, "too_close_to_tell": 1}, "on_each_pair's_order": {"agree": 15, "disagree": 0, "too_close_to_tell": 6}, "mean_difference": 0.0, "mean_absolute_difference_as_percent_of_the_mean_size": 0.0, "mean_absolute_difference_in_changes_between_members_as_percent_of_their_mean_size": 0.0}, "LAK against HSE06": {"on_each_member's_sign": {"agree": 6, "disagree": 0, "too_close_to_tell": 1}, "on_each_pair's_order": {"agree": 15, "disagree": 0, "too_close_to_tell": 6}, "mean_difference": 0.0, "mean_absolute_difference_as_percent_of_the_mean_size": 0.0, "mean_absolute_difference_in_changes_between_members_as_percent_of_their_mean_size": 0.0}}}, {"quantity": "the change in the gap between the host's band edges, at the undoped lattice, in eV", "methods_and_checks": ["Plane-wave PAW calculations in VASP 6.6.1 (our patched build) of ordered supercells with the undoped lattice, on r²SCAN's structures (with rVV10 in a layered host), with no spin–orbit coupling. Our own script unfolds their bands onto the host's. None of these functionals has the carriers' dynamical screening, which narrows a real doped crystal's gap, and only the hybrid has part of their exchange. The gap's narrowing by carriers missed our check: for Si in β-Ga₂O₃ and Zn in GaAs, HSE06 gave only about 12% of that inferred from measurements, and the meta-GGAs about 5%. For 11 isovalent dopants in tetrahedral hosts and In₂O₃, HSE06's change of gap, with the lattice free, always had the measured sign, and a median error of 0.02 eV, or 18% (15 to 34% in the meta-GGAs). It missed our check on the differences between one host's dopants. The array's shape matters. For 147 dopants in two shapes of cell, scaled to one concentration, r²SCAN's change of gap differed by a median of 0.012 eV (28% of it), and for one in ten by over 0.04 eV, or more than its own size. The edges are the host's own, at Γ and at X, and each is the mean of any states that the dopant splits, at one k-point of the cell. Its own states, a split-off one or another valley may lie further into the gap."], "members": [{"member": "C", "HSE06": -0.129, "r²SCAN": -0.096, "TASK": -0.097, "LAK": -0.084}, {"member": "O", "note": "It lowers its site's symmetry to the point group 3m. In HSE06, r²SCAN, TASK and LAK it has a moment. In TASK a band edge isn't well defined. In HSE06, r²SCAN and LAK other states lie between the host's edges, so the cell's own gap is narrower.", "HSE06": 0.164, "r²SCAN": 0.152, "LAK": 0.146}, {"member": "Si", "note": "In HSE06, r²SCAN, TASK and LAK it mixes so much with the band that its mass is rough.", "HSE06": -0.198, "r²SCAN": -0.178, "TASK": -0.221, "LAK": -0.18}, {"member": "S", "HSE06": 0.0, "r²SCAN": 0.036, "TASK": -0.03, "LAK": 0.046}, {"member": "Ge", "note": "In HSE06, r²SCAN, TASK and LAK it mixes so much with the band that its mass is rough.", "HSE06": -0.23, "r²SCAN": -0.203, "TASK": -0.244, "LAK": -0.221}, {"member": "Se", "HSE06": 0.007, "r²SCAN": 0.047, "TASK": -0.017, "LAK": 0.054}, {"member": "Te", "HSE06": -0.037, "r²SCAN": 0.007, "TASK": -0.063, "LAK": 0.006}], "agreement": {"margin": 0.01, "all methods": {"on_each_member's_sign": {"agree": 4, "disagree": 2, "too_close_to_tell": 1}, "on_each_pair's_order": {"agree": 20, "disagree": 0, "too_close_to_tell": 1}}, "r²SCAN against HSE06": {"on_each_member's_sign": {"agree": 4, "disagree": 0, "too_close_to_tell": 3}, "on_each_pair's_order": {"agree": 20, "disagree": 0, "too_close_to_tell": 1}, "mean_difference": 0.0269, "mean_absolute_difference_as_percent_of_the_mean_size": 27.7, "mean_absolute_difference_in_changes_between_members_as_percent_of_their_mean_size": 12.6}, "LAK against HSE06": {"on_each_member's_sign": {"agree": 4, "disagree": 0, "too_close_to_tell": 3}, "on_each_pair's_order": {"agree": 20, "disagree": 0, "too_close_to_tell": 1}, "mean_difference": 0.0271, "mean_absolute_difference_as_percent_of_the_mean_size": 29.5, "mean_absolute_difference_in_changes_between_members_as_percent_of_their_mean_size": 17.2}, "TASK against HSE06": {"on_each_member's_sign": {"agree": 4, "disagree": 0, "too_close_to_tell": 2}, "on_each_pair's_order": {"agree": 14, "disagree": 0, "too_close_to_tell": 1}, "mean_difference": -0.0142, "mean_absolute_difference_as_percent_of_the_mean_size": 24.8, "mean_absolute_difference_in_changes_between_members_as_percent_of_their_mean_size": 18.5}}}, {"quantity": "the change in the gap once the lattice is free, in eV", "methods_and_checks": ["Plane-wave PAW calculations in VASP 6.6.1 (our patched build) of ordered supercells with the undoped lattice, on r²SCAN's structures (with rVV10 in a layered host), with no spin–orbit coupling. Our own script unfolds their bands onto the host's. None of these functionals has the carriers' dynamical screening, which narrows a real doped crystal's gap, and only the hybrid has part of their exchange. The gap's narrowing by carriers missed our check: for Si in β-Ga₂O₃ and Zn in GaAs, HSE06 gave only about 12% of that inferred from measurements, and the meta-GGAs about 5%. For 11 isovalent dopants in tetrahedral hosts and In₂O₃, HSE06's change of gap, with the lattice free, always had the measured sign, and a median error of 0.02 eV, or 18% (15 to 34% in the meta-GGAs). It missed our check on the differences between one host's dopants. The array's shape matters. For 147 dopants in two shapes of cell, scaled to one concentration, r²SCAN's change of gap differed by a median of 0.012 eV (28% of it), and for one in ten by over 0.04 eV, or more than its own size. The edges are the host's own, at Γ and at X, and each is the mean of any states that the dopant splits, at one k-point of the cell. Its own states, a split-off one or another valley may lie further into the gap. To that is added the undoped host's change of gap, in r²SCAN, under the strain that would free the doped cell."], "members": [{"member": "C", "HSE06": -0.187, "r²SCAN": -0.154, "TASK": -0.155, "LAK": -0.142}, {"member": "O", "note": "It lowers its site's symmetry to the point group 3m. In HSE06, r²SCAN, TASK and LAK it has a moment. In TASK a band edge isn't well defined. In HSE06, r²SCAN and LAK other states lie between the host's edges, so the cell's own gap is narrower.", "HSE06": 0.12, "r²SCAN": 0.108, "LAK": 0.102}, {"member": "Si", "note": "In HSE06, r²SCAN, TASK and LAK it mixes so much with the band that its mass is rough.", "HSE06": -0.195, "r²SCAN": -0.175, "TASK": -0.218, "LAK": -0.177}, {"member": "S", "HSE06": -0.017, "r²SCAN": 0.019, "TASK": -0.047, "LAK": 0.03}, {"member": "Ge", "note": "In HSE06, r²SCAN, TASK and LAK it mixes so much with the band that its mass is rough.", "HSE06": -0.225, "r²SCAN": -0.198, "TASK": -0.239, "LAK": -0.215}, {"member": "Se", "HSE06": 0.004, "r²SCAN": 0.044, "TASK": -0.02, "LAK": 0.051}, {"member": "Te", "HSE06": -0.018, "r²SCAN": 0.026, "TASK": -0.044, "LAK": 0.025}], "agreement": {"margin": 0.01, "all methods": {"on_each_member's_sign": {"agree": 4, "disagree": 3}, "on_each_pair's_order": {"agree": 19, "disagree": 0, "too_close_to_tell": 2}}, "r²SCAN against HSE06": {"on_each_member's_sign": {"agree": 4, "disagree": 2, "too_close_to_tell": 1}, "on_each_pair's_order": {"agree": 19, "disagree": 0, "too_close_to_tell": 2}, "mean_difference": 0.0269, "mean_absolute_difference_as_percent_of_the_mean_size": 27.7, "mean_absolute_difference_in_changes_between_members_as_percent_of_their_mean_size": 13.5}, "LAK against HSE06": {"on_each_member's_sign": {"agree": 4, "disagree": 2, "too_close_to_tell": 1}, "on_each_pair's_order": {"agree": 19, "disagree": 0, "too_close_to_tell": 2}, "mean_difference": 0.0274, "mean_absolute_difference_as_percent_of_the_mean_size": 29.8, "mean_absolute_difference_in_changes_between_members_as_percent_of_their_mean_size": 18.5}, "TASK against HSE06": {"on_each_member's_sign": {"agree": 5, "disagree": 0, "too_close_to_tell": 1}, "on_each_pair's_order": {"agree": 13, "disagree": 0, "too_close_to_tell": 2}, "mean_difference": -0.0142, "mean_absolute_difference_as_percent_of_the_mean_size": 23.1, "mean_absolute_difference_in_changes_between_members_as_percent_of_their_mean_size": 18.8}}}, {"quantity": "the Fermi level's depth into the valence band, in eV", "methods_and_checks": ["Plane-wave PAW calculations in VASP 6.6.1 (our patched build) of ordered supercells with the undoped lattice, on r²SCAN's structures (with rVV10 in a layered host), with no spin–orbit coupling. Our own script unfolds their bands onto the host's. The rise of the absorption edge, or of the Fermi level over the valence edge, missed our check: for 10 donors in oxides and GaN, HSE06's was always above the measured one, by a median of 0.24 eV, or 82%, and the meta-GGAs' by 0.23 to 0.29 eV. It had the right order in 39 of the 41 pairs of one lab's samples that differ by over 0.05 eV. Between two shapes of cell, for 120 donors and acceptors in r²SCAN, the dopant's effect on the Fermi level differed by a median of 0.006 eV (2% of its depth), and for one in ten by over 0.04 eV (9%). Its effect on the mass differed by under 4% of the mass for nine in ten."], "members": [{"member": "C", "HSE06": 0.209, "r²SCAN": 0.201, "TASK": 0.204, "LAK": 0.205}, {"member": "Si", "note": "In HSE06, r²SCAN, TASK and LAK it mixes so much with the band that its mass is rough.", "HSE06": 0.192, "r²SCAN": 0.18, "TASK": 0.176, "LAK": 0.182}, {"member": "Ge", "note": "In HSE06, r²SCAN, TASK and LAK it mixes so much with the band that its mass is rough.", "HSE06": 0.186, "r²SCAN": 0.176, "TASK": 0.17, "LAK": 0.175}], "agreement": {"margin": 0.03, "all methods": {"on_each_member's_sign": {"agree": 3, "disagree": 0}, "on_each_pair's_order": {"agree": 0, "disagree": 0, "too_close_to_tell": 3}}, "r²SCAN against HSE06": {"on_each_member's_sign": {"agree": 3, "disagree": 0}, "on_each_pair's_order": {"agree": 0, "disagree": 0, "too_close_to_tell": 3}, "mean_difference": -0.01, "mean_absolute_difference_as_percent_of_the_mean_size": 5.1, "mean_absolute_difference_in_changes_between_members_as_percent_of_their_mean_size": null}, "TASK against HSE06": {"on_each_member's_sign": {"agree": 3, "disagree": 0}, "on_each_pair's_order": {"agree": 0, "disagree": 0, "too_close_to_tell": 3}, "mean_difference": -0.0123, "mean_absolute_difference_as_percent_of_the_mean_size": 6.3, "mean_absolute_difference_in_changes_between_members_as_percent_of_their_mean_size": null}, "LAK against HSE06": {"on_each_member's_sign": {"agree": 3, "disagree": 0}, "on_each_pair's_order": {"agree": 0, "disagree": 0, "too_close_to_tell": 3}, "mean_difference": -0.00833, "mean_absolute_difference_as_percent_of_the_mean_size": 4.3, "mean_absolute_difference_in_changes_between_members_as_percent_of_their_mean_size": null}}}, {"quantity": "the holes' optical mass, in free electron masses", "methods_and_checks": ["Plane-wave PAW calculations in VASP 6.6.1 (our patched build) of ordered supercells with the undoped lattice, on r²SCAN's structures (with rVV10 in a layered host), with no spin–orbit coupling. Our own script unfolds their bands onto the host's. The masses missed our check against measured plasma energies: for 10 pairs of host and dopant, HSE06's median error was 32%, and the meta-GGAs' 19 to 34%. In HSE06, Mo in In₂O₃ got no mass, and counts as a miss. P in Ge was within 1%, Sn in In₂O₃ about 10% too light, C in GaAs 45% too heavy, and Nb in SrTiO₃ 65% too light. Two labs' masses for Al in ZnO themselves differ by a factor of 1.8. Between two shapes of cell, for 120 donors and acceptors in r²SCAN, the dopant's effect on the Fermi level differed by a median of 0.006 eV (2% of its depth), and for one in ten by over 0.04 eV (9%). Its effect on the mass differed by under 4% of the mass for nine in ten."], "members": [{"member": "C", "HSE06": 0.546, "r²SCAN": 0.576, "TASK": 0.571, "LAK": 0.592}, {"member": "Si", "note": "In HSE06, r²SCAN, TASK and LAK it mixes so much with the band that its mass is rough.", "HSE06": 0.528, "r²SCAN": 0.558, "TASK": 0.556, "LAK": 0.576}, {"member": "Ge", "note": "In HSE06, r²SCAN, TASK and LAK it mixes so much with the band that its mass is rough.", "HSE06": 0.52, "r²SCAN": 0.55, "TASK": 0.551, "LAK": 0.568}], "agreement": {"margin": 0.04, "all methods": {"on_each_member's_sign": {"agree": 3, "disagree": 0}, "on_each_pair's_order": {"agree": 0, "disagree": 0, "too_close_to_tell": 3}}, "r²SCAN against HSE06": {"on_each_member's_sign": {"agree": 3, "disagree": 0}, "on_each_pair's_order": {"agree": 0, "disagree": 0, "too_close_to_tell": 3}, "mean_difference": 0.03, "mean_absolute_difference_as_percent_of_the_mean_size": 5.6, "mean_absolute_difference_in_changes_between_members_as_percent_of_their_mean_size": null}, "TASK against HSE06": {"on_each_member's_sign": {"agree": 3, "disagree": 0}, "on_each_pair's_order": {"agree": 0, "disagree": 0, "too_close_to_tell": 3}, "mean_difference": 0.028, "mean_absolute_difference_as_percent_of_the_mean_size": 5.3, "mean_absolute_difference_in_changes_between_members_as_percent_of_their_mean_size": null}, "LAK against HSE06": {"on_each_member's_sign": {"agree": 3, "disagree": 0}, "on_each_pair's_order": {"agree": 0, "disagree": 0, "too_close_to_tell": 3}, "mean_difference": 0.0473, "mean_absolute_difference_as_percent_of_the_mean_size": 8.9, "mean_absolute_difference_in_changes_between_members_as_percent_of_their_mean_size": null}}}, {"quantity": "the holes' optical mass over that of the undoped host's rigid bands with as many, less one, in %", "methods_and_checks": ["Plane-wave PAW calculations in VASP 6.6.1 (our patched build) of ordered supercells with the undoped lattice, on r²SCAN's structures (with rVV10 in a layered host), with no spin–orbit coupling. Our own script unfolds their bands onto the host's. Between two shapes of cell, for 120 donors and acceptors in r²SCAN, the dopant's effect on the Fermi level differed by a median of 0.006 eV (2% of its depth), and for one in ten by over 0.04 eV (9%). Its effect on the mass differed by under 4% of the mass for nine in ten."], "members": [{"member": "C", "HSE06": 0.0, "r²SCAN": 1.0, "TASK": 0.0, "LAK": 1.0}, {"member": "Si", "note": "In HSE06, r²SCAN, TASK and LAK it mixes so much with the band that its mass is rough.", "HSE06": -4.0, "r²SCAN": -2.0, "TASK": -2.0, "LAK": -2.0}, {"member": "Ge", "note": "In HSE06, r²SCAN, TASK and LAK it mixes so much with the band that its mass is rough.", "HSE06": -5.0, "r²SCAN": -4.0, "TASK": -3.0, "LAK": -3.0}], "agreement": {"margin": 8.0, "all methods": {"on_each_member's_sign": {"agree": 0, "disagree": 0, "too_close_to_tell": 3}, "on_each_pair's_order": {"agree": 0, "disagree": 0, "too_close_to_tell": 3}}, "r²SCAN against HSE06": {"on_each_member's_sign": {"agree": 0, "disagree": 0, "too_close_to_tell": 3}, "on_each_pair's_order": {"agree": 0, "disagree": 0, "too_close_to_tell": 3}, "mean_difference": 1.33, "mean_absolute_difference_as_percent_of_the_mean_size": null, "mean_absolute_difference_in_changes_between_members_as_percent_of_their_mean_size": null}, "TASK against HSE06": {"on_each_member's_sign": {"agree": 0, "disagree": 0, "too_close_to_tell": 3}, "on_each_pair's_order": {"agree": 0, "disagree": 0, "too_close_to_tell": 3}, "mean_difference": 1.33, "mean_absolute_difference_as_percent_of_the_mean_size": null, "mean_absolute_difference_in_changes_between_members_as_percent_of_their_mean_size": null}, "LAK against HSE06": {"on_each_member's_sign": {"agree": 0, "disagree": 0, "too_close_to_tell": 3}, "on_each_pair's_order": {"agree": 0, "disagree": 0, "too_close_to_tell": 3}, "mean_difference": 1.67, "mean_absolute_difference_as_percent_of_the_mean_size": null, "mean_absolute_difference_in_changes_between_members_as_percent_of_their_mean_size": null}}}, {"quantity": "the lattice's mean linear strain over the dopants' density, in Å³", "methods_and_checks": ["r²SCAN in VASP 6.6.1 (our patched build): the stress of an ordered supercell, relaxed at the undoped lattice, over the host's stiffness. Against measured lattices, for 17 dopants in Si, Ge, diamond, GaAs, GaSb and two oxides, the median error in the strain over the dopants' density was 0.25 Å³, or 9%, with every sign right, which passed our check. In those oxides, Nb's in SrTiO₃ was 1% too large, and Sn's in In₂O₃ 37% too small. It has no layered host."], "members": [{"member": "C", "r²SCAN": -9.37}, {"member": "O", "note": "It lowers its site's symmetry to the point group 3m. In HSE06, r²SCAN, TASK and LAK it has a moment. In TASK a band edge isn't well defined. In HSE06, r²SCAN and LAK other states lie between the host's edges, so the cell's own gap is narrower.", "r²SCAN": -7.05}, {"member": "Si", "note": "In HSE06, r²SCAN, TASK and LAK it mixes so much with the band that its mass is rough.", "r²SCAN": 0.54}, {"member": "S", "r²SCAN": -2.67}, {"member": "Ge", "note": "In HSE06, r²SCAN, TASK and LAK it mixes so much with the band that its mass is rough.", "r²SCAN": 0.91}, {"member": "Se", "r²SCAN": -0.53}, {"member": "Te", "r²SCAN": 3.03}]}, {"quantity": "the scattering potential for holes, in eV Å³", "methods_and_checks": ["Plane-wave PAW calculations in VASP 6.6.1 (our patched build) of ordered supercells with the undoped lattice, on r²SCAN's structures (with rVV10 in a layered host), with no spin–orbit coupling. Our own script unfolds their bands onto the host's. The array folds host states near the valence edge onto each other, and the dopant's self-consistent potential mixes them. The scattering potential is the root-mean-square matrix element between those that first become nearly level, about 0.18 eV from the edge and 0.78 Å⁻¹ apart, times the cell's volume. Where a second band is nearly level at the same wavevector, the mean includes the element with it too, which may be zero by symmetry. In the Born approximation the rate of scattering between them goes as its square. It isn't a mobility, and says nothing of scattering between other states. It's left out where the dopant mixes them strongly with further levels. It hasn't been checked against measurements."], "members": [{"member": "C", "HSE06": 71.0, "r²SCAN": 62.0, "TASK": 63.0, "LAK": 60.0}, {"member": "Si", "note": "In HSE06, r²SCAN, TASK and LAK it mixes so much with the band that its mass is rough.", "HSE06": 120.0, "r²SCAN": 120.0, "TASK": 130.0, "LAK": 120.0}, {"member": "Ge", "note": "In HSE06, r²SCAN, TASK and LAK it mixes so much with the band that its mass is rough.", "HSE06": 140.0, "r²SCAN": 140.0, "TASK": 150.0, "LAK": 140.0}], "agreement": {"margin": 10.0, "all methods": {"on_each_member's_sign": {"agree": 3, "disagree": 0}, "on_each_pair's_order": {"agree": 3, "disagree": 0}}, "r²SCAN against HSE06": {"on_each_member's_sign": {"agree": 3, "disagree": 0}, "on_each_pair's_order": {"agree": 3, "disagree": 0}, "mean_difference": -3.0, "mean_absolute_difference_as_percent_of_the_mean_size": 2.7, "mean_absolute_difference_in_changes_between_members_as_percent_of_their_mean_size": 13.0}, "TASK against HSE06": {"on_each_member's_sign": {"agree": 3, "disagree": 0}, "on_each_pair's_order": {"agree": 3, "disagree": 0}, "mean_difference": 4.0, "mean_absolute_difference_as_percent_of_the_mean_size": 8.5, "mean_absolute_difference_in_changes_between_members_as_percent_of_their_mean_size": 26.1}, "LAK against HSE06": {"on_each_member's_sign": {"agree": 3, "disagree": 0}, "on_each_pair's_order": {"agree": 3, "disagree": 0}, "mean_difference": -3.67, "mean_absolute_difference_as_percent_of_the_mean_size": 3.3, "mean_absolute_difference_in_changes_between_members_as_percent_of_their_mean_size": 15.9}}}, {"quantity": "the Fermi level's depth into the conduction band, in eV", "methods_and_checks": ["Plane-wave PAW calculations in VASP 6.6.1 (our patched build) of ordered supercells with the undoped lattice, on r²SCAN's structures (with rVV10 in a layered host), with no spin–orbit coupling. Our own script unfolds their bands onto the host's. The rise of the absorption edge, or of the Fermi level over the valence edge, missed our check: for 10 donors in oxides and GaN, HSE06's was always above the measured one, by a median of 0.24 eV, or 82%, and the meta-GGAs' by 0.23 to 0.29 eV. It had the right order in 39 of the 41 pairs of one lab's samples that differ by over 0.05 eV. Between two shapes of cell, for 120 donors and acceptors in r²SCAN, the dopant's effect on the Fermi level differed by a median of 0.006 eV (2% of its depth), and for one in ten by over 0.04 eV (9%). Its effect on the mass differed by under 4% of the mass for nine in ten."], "members": [{"member": "S", "HSE06": 0.506, "r²SCAN": 0.483, "TASK": 0.533, "LAK": 0.439}, {"member": "Se", "HSE06": 0.499, "r²SCAN": 0.477, "TASK": 0.525, "LAK": 0.434}, {"member": "Te", "HSE06": 0.488, "r²SCAN": 0.469, "TASK": 0.506, "LAK": 0.424}], "agreement": {"margin": 0.03, "all methods": {"on_each_member's_sign": {"agree": 3, "disagree": 0}, "on_each_pair's_order": {"agree": 0, "disagree": 0, "too_close_to_tell": 3}}, "r²SCAN against HSE06": {"on_each_member's_sign": {"agree": 3, "disagree": 0}, "on_each_pair's_order": {"agree": 0, "disagree": 0, "too_close_to_tell": 3}, "mean_difference": -0.0213, "mean_absolute_difference_as_percent_of_the_mean_size": 4.3, "mean_absolute_difference_in_changes_between_members_as_percent_of_their_mean_size": null}, "TASK against HSE06": {"on_each_member's_sign": {"agree": 3, "disagree": 0}, "on_each_pair's_order": {"agree": 0, "disagree": 0, "too_close_to_tell": 3}, "mean_difference": 0.0237, "mean_absolute_difference_as_percent_of_the_mean_size": 4.8, "mean_absolute_difference_in_changes_between_members_as_percent_of_their_mean_size": null}, "LAK against HSE06": {"on_each_member's_sign": {"agree": 3, "disagree": 0}, "on_each_pair's_order": {"agree": 0, "disagree": 0, "too_close_to_tell": 3}, "mean_difference": -0.0653, "mean_absolute_difference_as_percent_of_the_mean_size": 13.1, "mean_absolute_difference_in_changes_between_members_as_percent_of_their_mean_size": null}}}, {"quantity": "the electrons' optical mass, in free electron masses", "methods_and_checks": ["Plane-wave PAW calculations in VASP 6.6.1 (our patched build) of ordered supercells with the undoped lattice, on r²SCAN's structures (with rVV10 in a layered host), with no spin–orbit coupling. Our own script unfolds their bands onto the host's. The masses missed our check against measured plasma energies: for 10 pairs of host and dopant, HSE06's median error was 32%, and the meta-GGAs' 19 to 34%. In HSE06, Mo in In₂O₃ got no mass, and counts as a miss. P in Ge was within 1%, Sn in In₂O₃ about 10% too light, C in GaAs 45% too heavy, and Nb in SrTiO₃ 65% too light. Two labs' masses for Al in ZnO themselves differ by a factor of 1.8. Between two shapes of cell, for 120 donors and acceptors in r²SCAN, the dopant's effect on the Fermi level differed by a median of 0.006 eV (2% of its depth), and for one in ten by over 0.04 eV (9%). Its effect on the mass differed by under 4% of the mass for nine in ten."], "members": [{"member": "S", "HSE06": 0.416, "r²SCAN": 0.437, "TASK": 0.408, "LAK": 0.46}, {"member": "Se", "HSE06": 0.415, "r²SCAN": 0.436, "TASK": 0.406, "LAK": 0.458}, {"member": "Te", "HSE06": 0.413, "r²SCAN": 0.436, "TASK": 0.404, "LAK": 0.457}], "agreement": {"margin": 0.03, "all methods": {"on_each_member's_sign": {"agree": 3, "disagree": 0}, "on_each_pair's_order": {"agree": 0, "disagree": 0, "too_close_to_tell": 3}}, "r²SCAN against HSE06": {"on_each_member's_sign": {"agree": 3, "disagree": 0}, "on_each_pair's_order": {"agree": 0, "disagree": 0, "too_close_to_tell": 3}, "mean_difference": 0.0217, "mean_absolute_difference_as_percent_of_the_mean_size": 5.2, "mean_absolute_difference_in_changes_between_members_as_percent_of_their_mean_size": null}, "TASK against HSE06": {"on_each_member's_sign": {"agree": 3, "disagree": 0}, "on_each_pair's_order": {"agree": 0, "disagree": 0, "too_close_to_tell": 3}, "mean_difference": -0.00867, "mean_absolute_difference_as_percent_of_the_mean_size": 2.1, "mean_absolute_difference_in_changes_between_members_as_percent_of_their_mean_size": null}, "LAK against HSE06": {"on_each_member's_sign": {"agree": 3, "disagree": 0}, "on_each_pair's_order": {"agree": 0, "disagree": 0, "too_close_to_tell": 3}, "mean_difference": 0.0437, "mean_absolute_difference_as_percent_of_the_mean_size": 10.5, "mean_absolute_difference_in_changes_between_members_as_percent_of_their_mean_size": null}}}, {"quantity": "the electrons' optical mass over that of the undoped host's rigid bands with as many, less one, in %", "methods_and_checks": ["Plane-wave PAW calculations in VASP 6.6.1 (our patched build) of ordered supercells with the undoped lattice, on r²SCAN's structures (with rVV10 in a layered host), with no spin–orbit coupling. Our own script unfolds their bands onto the host's. Between two shapes of cell, for 120 donors and acceptors in r²SCAN, the dopant's effect on the Fermi level differed by a median of 0.006 eV (2% of its depth), and for one in ten by over 0.04 eV (9%). Its effect on the mass differed by under 4% of the mass for nine in ten."], "members": [{"member": "S", "HSE06": -2.0, "r²SCAN": 0.0, "TASK": -3.0, "LAK": 0.0}, {"member": "Se", "HSE06": -3.0, "r²SCAN": -1.0, "TASK": -3.0, "LAK": 0.0}, {"member": "Te", "HSE06": -3.0, "r²SCAN": -1.0, "TASK": -4.0, "LAK": -1.0}], "agreement": {"margin": 8.0, "all methods": {"on_each_member's_sign": {"agree": 0, "disagree": 0, "too_close_to_tell": 3}, "on_each_pair's_order": {"agree": 0, "disagree": 0, "too_close_to_tell": 3}}, "r²SCAN against HSE06": {"on_each_member's_sign": {"agree": 0, "disagree": 0, "too_close_to_tell": 3}, "on_each_pair's_order": {"agree": 0, "disagree": 0, "too_close_to_tell": 3}, "mean_difference": 2.0, "mean_absolute_difference_as_percent_of_the_mean_size": null, "mean_absolute_difference_in_changes_between_members_as_percent_of_their_mean_size": null}, "TASK against HSE06": {"on_each_member's_sign": {"agree": 0, "disagree": 0, "too_close_to_tell": 3}, "on_each_pair's_order": {"agree": 0, "disagree": 0, "too_close_to_tell": 3}, "mean_difference": -0.667, "mean_absolute_difference_as_percent_of_the_mean_size": null, "mean_absolute_difference_in_changes_between_members_as_percent_of_their_mean_size": null}, "LAK against HSE06": {"on_each_member's_sign": {"agree": 0, "disagree": 0, "too_close_to_tell": 3}, "on_each_pair's_order": {"agree": 0, "disagree": 0, "too_close_to_tell": 3}, "mean_difference": 2.33, "mean_absolute_difference_as_percent_of_the_mean_size": null, "mean_absolute_difference_in_changes_between_members_as_percent_of_their_mean_size": null}}}, {"quantity": "the scattering potential for electrons, in eV Å³", "methods_and_checks": ["Plane-wave PAW calculations in VASP 6.6.1 (our patched build) of ordered supercells with the undoped lattice, on r²SCAN's structures (with rVV10 in a layered host), with no spin–orbit coupling. Our own script unfolds their bands onto the host's. The array folds host states near the conduction edge onto each other, and the dopant's self-consistent potential mixes them. The scattering potential is the root-mean-square matrix element between those that first become nearly level, about 0.00 eV from the edge and 1.11 Å⁻¹ apart, times the cell's volume. Where a second band is nearly level at the same wavevector, the mean includes the element with it too, which may be zero by symmetry. In the Born approximation the rate of scattering between them goes as its square. It isn't a mobility, and says nothing of scattering between other states. It's left out where the dopant mixes them strongly with further levels. It hasn't been checked against measurements."], "members": [{"member": "S", "HSE06": 41.0, "r²SCAN": 35.0, "TASK": 34.0, "LAK": 37.0}, {"member": "Se", "HSE06": 56.0, "r²SCAN": 49.0, "TASK": 59.0, "LAK": 50.0}, {"member": "Te", "HSE06": 86.0, "r²SCAN": 73.0, "TASK": 96.0, "LAK": 73.0}], "agreement": {"margin": 10.0, "all methods": {"on_each_member's_sign": {"agree": 3, "disagree": 0}, "on_each_pair's_order": {"agree": 3, "disagree": 0}}, "r²SCAN against HSE06": {"on_each_member's_sign": {"agree": 3, "disagree": 0}, "on_each_pair's_order": {"agree": 3, "disagree": 0}, "mean_difference": -8.67, "mean_absolute_difference_as_percent_of_the_mean_size": 14.2, "mean_absolute_difference_in_changes_between_members_as_percent_of_their_mean_size": 15.6}, "TASK against HSE06": {"on_each_member's_sign": {"agree": 3, "disagree": 0}, "on_each_pair's_order": {"agree": 3, "disagree": 0}, "mean_difference": 2.0, "mean_absolute_difference_as_percent_of_the_mean_size": 10.9, "mean_absolute_difference_in_changes_between_members_as_percent_of_their_mean_size": 37.8}, "LAK against HSE06": {"on_each_member's_sign": {"agree": 3, "disagree": 0}, "on_each_pair's_order": {"agree": 3, "disagree": 0}, "mean_difference": -7.67, "mean_absolute_difference_as_percent_of_the_mean_size": 12.6, "mean_absolute_difference_in_changes_between_members_as_percent_of_their_mean_size": 20.0}}}]}